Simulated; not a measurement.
{"material": "amorphous Ge₀.₆Mg₀.₄O₁.₆ on GaN", "family": "amorphous insulators on GaN and silicon carbide", "design": {"channel": "GaN", "host": "Ge", "guest": "Mg", "share": 0.4, "nitrogen": 0}, "what": "one periodic stack of amorphous Ge₀.₆Mg₀.₄O₁.₆ and GaN(0001), with two interfaces", "formula": "Ga120Mg19Ge29H18N120O86", "method": "Quenched from the melt with the learned potential PET-MAD, and partly relaxed in r²SCAN with the channel's inner planes held. The barriers use this stack's line-up, HSE06 edges for the channel, and dielectric-dependent PBE0 edges for the vibrating glass. The channel is two mirrored halves, whose backs are capped with hydrogen and face each other across a gap.", "check_against_measurements": {"summary": "Barriers for holes were compared with 18 photoemission values from three groups, mostly of simple oxides on GaN. A change of insulator within one group's values was 0.63 eV off, against 1.03 eV for predicting no change, but among the metal oxides alone it was hardly better than predicting no change. Barriers for electrons failed the same check (1.6 eV off, no better than no change), and oxynitrides, the interface's own dipole and the other properties are unchecked.", "properties": {"barrier for holes": {"bar": "missed, with an error in a change of 0.63 eV, where 0.5 was allowed and predicting no change gives 1.03", "least_change_taken_as_resolved": "0.65 eV"}}, "failed": {"barrier for electrons": "an error in a change of 1.63 eV, against a bar of 0.50 and 1.60 for predicting no change"}}, "caveats": ["The hybrid's gaps of these glasses can miss those of real films by about 2 eV either way. Silica's is 9.9 eV against a measured 8.9 (Afanas'ev and Stesmans, 2000), and MgO's barriers on GaN are 2.3 eV for holes and 0.1 for electrons, against a measured 1.2 and 2.8 (Supardan and colleagues, 2019)."], "caution": "Some of these results are doubtful; see the notes after them.", "quench_ps": 13.8, "barriers_ev": {"electrons": 1.428, "holes": 1.519}, "r2scan_gap_at_one_k_point_ev": 2.351, "largest_force_left_ev_angstrom": 0.06, "structure_from_learned_potential": {"lattice_angstrom": [[9.567, 5.524, 0.0], [-9.567, 5.524, 0.0], [0.0, 0.0, 46.707]], "sites_fractional": [["Ga", 0.0024, 0.4997, 0.599], ["Ga", 0.1689, 0.8322, 0.6012], ["Ga", 0.0003, 0.9979, 0.6], ["Ga", 0.1654, 0.3298, 0.6001], ["Ga", 0.3375, 0.6635, 0.6033], ["Ga", 0.3318, 0.1687, 0.6026], ["Ga", 0.5079, 0.5028, 0.6004], ["Ga", 0.6677, 0.8341, 0.5989], ["Ga", 0.5034, 0.0072, 0.603], ["Ga", 0.6769, 0.3335, 0.5983], ["Ga", 0.8394, 0.6658, 0.6], ["Ga", 0.8339, 0.1651, 0.5987], ["N", 0.1737, 0.668, 0.5876], ["N", 0.3337, 0.0021, 0.5891], ["N", 0.168, 0.1654, 0.5867], ["N", 0.3364, 0.4972, 0.5877], ["N", 0.4976, 0.8357, 0.5885], ["N", 0.5033, 0.3314, 0.5886], ["N", 0.673, 0.668, 0.5865], ["N", 0.8357, 0.9996, 0.5852], ["N", 0.6662, 0.1612, 0.5855], ["N", 0.8385, 0.5017, 0.5849], ["N", 0.0045, 0.8329, 0.5869], ["N", 0.0016, 0.3334, 0.5865], ["Ga", 0.1684, 0.6673, 0.5455], ["Ga", 0.3335, 0.0003, 0.5461], ["Ga", 0.1669, 0.1663, 0.5451], ["Ga", 0.3336, 0.5002, 0.5456], ["Ga", 0.4989, 0.834, 0.546], ["Ga", 0.4999, 0.3326, 0.5457], ["Ga", 0.6678, 0.667, 0.5449], ["Ga", 0.8339, 0.9999, 0.5444], ["Ga", 0.666, 0.1648, 0.5445], ["Ga", 0.8341, 0.5005, 0.5441], ["Ga", 0.0006, 0.8332, 0.5451], ["Ga", 0.0001, 0.3333, 0.5448], ["N", 0.0, 0.5, 0.5314], ["N", 0.1667, 0.8333, 0.5314], ["N", 0.0, 0.0, 0.5314], ["N", 0.1667, 0.3333, 0.5314], ["N", 0.3333, 0.6667, 0.5314], ["N", 0.3333, 0.1667, 0.5314], ["N", 0.5, 0.5, 0.5314], ["N", 0.6667, 0.8333, 0.5314], ["N", 0.5, 0.0, 0.5314], ["N", 0.6667, 0.3333, 0.5314], ["N", 0.8333, 0.6667, 0.5314], ["N", 0.8333, 0.1667, 0.5314], ["Ga", 0.0, 0.5, 0.4895], ["Ga", 0.1667, 0.8333, 0.4895], ["Ga", 0.0, 0.0, 0.4895], ["Ga", 0.1667, 0.3333, 0.4895], ["Ga", 0.3333, 0.6667, 0.4895], ["Ga", 0.3333, 0.1667, 0.4895], ["Ga", 0.5, 0.5, 0.4895], ["Ga", 0.6667, 0.8333, 0.4895], ["Ga", 0.5, 0.0, 0.4895], ["Ga", 0.6667, 0.3333, 0.4895], ["Ga", 0.8333, 0.6667, 0.4895], ["Ga", 0.8333, 0.1667, 0.4895], ["N", 0.1667, 0.6667, 0.4758], ["N", 0.3333, 1.0, 0.4758], ["N", 0.1667, 0.1667, 0.4758], ["N", 0.3333, 0.5, 0.4758], ["N", 0.5, 0.8333, 0.4758], ["N", 0.5, 0.3333, 0.4758], ["N", 0.6667, 0.6667, 0.4758], ["N", 0.8333, 1.0, 0.4758], ["N", 0.6667, 0.1667, 0.4758], ["N", 0.8333, 0.5, 0.4758], ["N", 0.0, 0.8333, 0.4758], ["N", 1.0, 0.3333, 0.4758], ["Ga", 0.1667, 0.6667, 0.4339], ["Ga", 0.3333, 1.0, 0.4339], ["Ga", 0.1667, 0.1667, 0.4339], ["Ga", 0.3333, 0.5, 0.4339], ["Ga", 0.5, 0.8333, 0.4339], ["Ga", 0.5, 0.3333, 0.4339], ["Ga", 0.6667, 0.6667, 0.4339], ["Ga", 0.8333, 1.0, 0.4339], ["Ga", 0.6667, 0.1667, 0.4339], ["Ga", 0.8333, 0.5, 0.4339], ["Ga", 0.0, 0.8333, 0.4339], ["Ga", 1.0, 0.3333, 0.4339], ["N", 0.0, 0.5, 0.4202], ["N", 0.1667, 0.8333, 0.4202], ["N", 0.0, 0.0, 0.4202], ["N", 0.1667, 0.3333, 0.4202], ["N", 0.3333, 0.6667, 0.4202], ["N", 0.3333, 0.1667, 0.4202], ["N", 0.5, 0.5, 0.4202], ["N", 0.6667, 0.8333, 0.4202], ["N", 0.5, 0.0, 0.4202], ["N", 0.6667, 0.3333, 0.4202], ["N", 0.8333, 0.6667, 0.4202], ["N", 0.8333, 0.1667, 0.4202], ["Ga", 0.0, 0.5, 0.3783], ["Ga", 0.1667, 0.8333, 0.3783], ["Ga", 0.0, 0.0, 0.3783], ["Ga", 0.1667, 0.3333, 0.3783], ["Ga", 0.3333, 0.6667, 0.3783], ["Ga", 0.3333, 0.1667, 0.3783], ["Ga", 0.5, 0.5, 0.3783], ["Ga", 0.6667, 0.8333, 0.3783], ["Ga", 0.5, 0.0, 0.3783], ["Ga", 0.6667, 0.3333, 0.3783], ["Ga", 0.8333, 0.6667, 0.3783], ["Ga", 0.8333, 0.1667, 0.3783], ["N", 0.1667, 0.6667, 0.3646], ["N", 0.3333, 1.0, 0.3646], ["N", 0.1667, 0.1667, 0.3646], ["N", 0.3333, 0.5, 0.3646], ["N", 0.5, 0.8333, 0.3646], ["N", 0.5, 0.3333, 0.3646], ["N", 0.6667, 0.6667, 0.3646], ["N", 0.8333, 1.0, 0.3646], ["N", 0.6667, 0.1667, 0.3646], ["N", 0.8333, 0.5, 0.3646], ["N", 0.0, 0.8333, 0.3646], ["N", 1.0, 0.3333, 0.3646], ["H", 0.3333, 1.0, 0.3428], ["H", 0.1667, 0.1667, 0.3428], ["H", 0.3333, 0.5, 0.3428], ["H", 0.5, 0.8333, 0.3428], ["H", 0.6667, 0.6667, 0.3428], ["H", 0.6667, 0.1667, 0.3428], ["H", 0.8333, 0.5, 0.3428], ["H", 0.0, 0.8333, 0.3428], ["H", 1.0, 0.3333, 0.3428], ["Ga", 0.0015, 0.5002, 0.0001], ["Ga", 0.1597, 0.8348, 0.999], ["Ga", 0.9995, 0.0008, 0.9963], ["Ga", 0.1667, 0.3354, 0.9999], ["Ga", 0.3346, 0.6714, 0.0007], ["Ga", 0.3339, 0.1671, 0.0011], ["Ga", 0.503, 0.4993, 0.001], ["Ga", 0.6664, 0.8336, 0.9987], ["Ga", 0.5041, 0.0036, 0.0016], ["Ga", 0.6638, 0.3336, 0.0024], ["Ga", 0.8281, 0.666, 0.0016], ["Ga", 0.8323, 0.1704, 0.0012], ["N", 0.1655, 0.6701, 0.0132], ["N", 0.3315, 0.9962, 0.0135], ["N", 0.1628, 0.1667, 0.0129], ["N", 0.3347, 0.5022, 0.0129], ["N", 0.5033, 0.8364, 0.0139], ["N", 0.4985, 0.3329, 0.0157], ["N", 0.6638, 0.6683, 0.0144], ["N", 0.8342, 0.0017, 0.0119], ["N", 0.6669, 0.1689, 0.0155], ["N", 0.8352, 0.5003, 0.014], ["N", 0.9953, 0.8354, 0.0132], ["N", 0.0023, 0.3356, 0.0139], ["Ga", 0.1665, 0.6676, 0.0553], ["Ga", 0.3329, 0.9991, 0.0554], ["Ga", 0.1653, 0.1661, 0.0549], ["Ga", 0.3336, 0.5, 0.0553], ["Ga", 0.5011, 0.8339, 0.0556], ["Ga", 0.4996, 0.333, 0.0565], ["Ga", 0.6661, 0.667, 0.0558], ["Ga", 0.834, 0.9997, 0.0546], ["Ga", 0.6667, 0.1668, 0.0565], ["Ga", 0.834, 0.5001, 0.0558], ["Ga", 0.9999, 0.8345, 0.0552], ["Ga", 0.0006, 0.3338, 0.0557], ["N", 0.0, 0.5, 0.0693], ["N", 0.1667, 0.8333, 0.0693], ["N", 0.0, 0.0, 0.0693], ["N", 0.1667, 0.3333, 0.0693], ["N", 0.3333, 0.6667, 0.0693], ["N", 0.3333, 0.1667, 0.0693], ["N", 0.5, 0.5, 0.0693], ["N", 0.6667, 0.8333, 0.0693], ["N", 0.5, 0.0, 0.0693], ["N", 0.6667, 0.3333, 0.0693], ["N", 0.8333, 0.6667, 0.0693], ["N", 0.8333, 0.1667, 0.0693], ["Ga", 0.0, 0.5, 0.1112], ["Ga", 0.1667, 0.8333, 0.1112], ["Ga", 0.0, 0.0, 0.1112], ["Ga", 0.1667, 0.3333, 0.1112], ["Ga", 0.3333, 0.6667, 0.1112], ["Ga", 0.3333, 0.1667, 0.1112], ["Ga", 0.5, 0.5, 0.1112], ["Ga", 0.6667, 0.8333, 0.1112], ["Ga", 0.5, 0.0, 0.1112], ["Ga", 0.6667, 0.3333, 0.1112], ["Ga", 0.8333, 0.6667, 0.1112], ["Ga", 0.8333, 0.1667, 0.1112], ["N", 0.1667, 0.6667, 0.1249], ["N", 0.3333, 1.0, 0.1249], ["N", 0.1667, 0.1667, 0.1249], ["N", 0.3333, 0.5, 0.1249], ["N", 0.5, 0.8333, 0.1249], ["N", 0.5, 0.3333, 0.1249], ["N", 0.6667, 0.6667, 0.1249], ["N", 0.8333, 1.0, 0.1249], ["N", 0.6667, 0.1667, 0.1249], ["N", 0.8333, 0.5, 0.1249], ["N", 0.0, 0.8333, 0.1249], ["N", 1.0, 0.3333, 0.1249], ["Ga", 0.1667, 0.6667, 0.1668], ["Ga", 0.3333, 1.0, 0.1668], ["Ga", 0.1667, 0.1667, 0.1668], ["Ga", 0.3333, 0.5, 0.1668], ["Ga", 0.5, 0.8333, 0.1668], ["Ga", 0.5, 0.3333, 0.1668], ["Ga", 0.6667, 0.6667, 0.1668], ["Ga", 0.8333, 1.0, 0.1668], ["Ga", 0.6667, 0.1667, 0.1668], ["Ga", 0.8333, 0.5, 0.1668], ["Ga", 0.0, 0.8333, 0.1668], ["Ga", 1.0, 0.3333, 0.1668], ["N", 0.0, 0.5, 0.1805], ["N", 0.1667, 0.8333, 0.1805], ["N", 0.0, 0.0, 0.1805], ["N", 0.1667, 0.3333, 0.1805], ["N", 0.3333, 0.6667, 0.1805], ["N", 0.3333, 0.1667, 0.1805], ["N", 0.5, 0.5, 0.1805], ["N", 0.6667, 0.8333, 0.1805], ["N", 0.5, 0.0, 0.1805], ["N", 0.6667, 0.3333, 0.1805], ["N", 0.8333, 0.6667, 0.1805], ["N", 0.8333, 0.1667, 0.1805], ["Ga", 0.0, 0.5, 0.2224], ["Ga", 0.1667, 0.8333, 0.2224], ["Ga", 0.0, 0.0, 0.2224], ["Ga", 0.1667, 0.3333, 0.2224], ["Ga", 0.3333, 0.6667, 0.2224], ["Ga", 0.3333, 0.1667, 0.2224], ["Ga", 0.5, 0.5, 0.2224], ["Ga", 0.6667, 0.8333, 0.2224], ["Ga", 0.5, 0.0, 0.2224], ["Ga", 0.6667, 0.3333, 0.2224], ["Ga", 0.8333, 0.6667, 0.2224], ["Ga", 0.8333, 0.1667, 0.2224], ["N", 0.1667, 0.6667, 0.2361], ["N", 0.3333, 1.0, 0.2361], ["N", 0.1667, 0.1667, 0.2361], ["N", 0.3333, 0.5, 0.2361], ["N", 0.5, 0.8333, 0.2361], ["N", 0.5, 0.3333, 0.2361], ["N", 0.6667, 0.6667, 0.2361], ["N", 0.8333, 1.0, 0.2361], ["N", 0.6667, 0.1667, 0.2361], ["N", 0.8333, 0.5, 0.2361], ["N", 0.0, 0.8333, 0.2361], ["N", 1.0, 0.3333, 0.2361], ["H", 0.3333, 1.0, 0.258], ["H", 0.1667, 0.1667, 0.258], ["H", 0.3333, 0.5, 0.258], ["H", 0.5, 0.8333, 0.258], ["H", 0.6667, 0.6667, 0.258], ["H", 0.6667, 0.1667, 0.258], ["H", 0.8333, 0.5, 0.258], ["H", 0.0, 0.8333, 0.258], ["H", 1.0, 0.3333, 0.258], ["Mg", 0.6767, 0.2925, 0.7176], ["Mg", 0.5283, 0.2112, 0.8459], ["Ge", 0.4352, 0.9977, 0.7932], ["O", 0.3859, 0.0729, 0.8731], ["O", 0.3604, 0.0523, 0.7024], ["O", 0.9234, 0.0791, 0.7333], ["O", 0.7914, 0.491, 0.7321], ["O", 0.7949, 0.4904, 0.921], ["O", 0.4009, 0.9611, 0.7572], ["O", 0.078, 0.0718, 0.9007], ["O", 0.8286, 0.2076, 0.963], ["O", 0.5394, 0.5289, 0.6395], ["O", 0.6143, 0.3439, 0.6803], ["Ge", 0.9863, 0.7309, 0.8756], ["Ge", 0.9909, 0.5154, 0.7901], ["Ge", 0.0798, 0.4137, 0.938], ["Mg", 0.7607, 0.3968, 0.8843], ["O", 0.4249, 0.5265, 0.8622], ["O", 0.0188, 0.3165, 0.6981], ["O", 0.5255, 0.943, 0.8732], ["Mg", 0.9652, 0.6387, 0.9409], ["O", 0.4395, 0.638, 0.7423], ["Mg", 0.8068, 0.2215, 0.7798], ["O", 0.6681, 0.8104, 0.9599], ["Ge", 0.6645, 0.8485, 0.9248], ["O", 0.5125, 0.4682, 0.9621], ["O", 0.3602, 0.3052, 0.9034], ["O", 0.8359, 0.095, 0.8106], ["Ge", 0.7619, 0.7587, 0.773], ["O", 0.3107, 0.4619, 0.7993], ["O", 0.4976, 0.735, 0.9092], ["O", 0.3258, 0.1565, 0.9629], ["O", 0.7096, 0.2278, 0.8581], ["O", 0.72, 0.1777, 0.6868], ["Ge", 0.677, 0.1878, 0.9469], ["Ge", 0.8287, 0.9904, 0.6501], ["Mg", 0.6902, 0.5486, 0.6672], ["O", 0.5632, 0.6746, 0.6871], ["O", 0.2049, 0.5438, 0.9135], ["O", 0.4352, 0.8554, 0.8134], ["O", 0.0219, 0.3722, 0.7791], ["Ge", 0.2589, 0.1338, 0.8859], ["O", 0.3524, 0.7094, 0.9626], ["O", 0.6528, 0.3264, 0.9625], ["O", 0.6537, 0.2073, 0.9103], ["O", 0.8473, 0.1519, 0.6381], ["Ge", 0.9754, 0.1577, 0.8356], ["O", 0.1378, 0.8457, 0.9592], ["O", 0.7446, 0.3284, 0.6338], ["O", 0.7603, 0.1948, 0.7396], ["O", 0.0206, 0.6153, 0.6901], ["Ge", 0.8253, 0.8894, 0.8629], ["Mg", 0.4747, 0.6054, 0.78], ["O", 0.0519, 0.6589, 0.7667], ["O", 0.2044, 0.0314, 0.7565], ["O", 0.0139, 0.8091, 0.7311], ["O", 0.1379, 0.304, 0.6395], ["O", 0.5928, 0.3906, 0.8654], ["O", 0.03, 0.5135, 0.6386], ["O", 0.674, 0.8519, 0.6375], ["O", 0.1574, 0.8484, 0.8622], ["O", 0.1929, 0.8866, 0.8009], ["Mg", 0.2245, 0.7619, 0.8261], ["O", 0.8601, 0.636, 0.6388], ["O", 0.3512, 0.6444, 0.6425], ["O", 0.8377, 0.0803, 0.8704], ["O", 0.8317, 0.703, 0.691], ["O", 0.5191, 0.2518, 0.7463], ["Mg", 0.4789, 0.732, 0.8648], ["Mg", 0.342, 0.9944, 0.9472], ["Mg", 0.909, 0.8979, 0.7109], ["Mg", 0.0917, 0.5071, 0.8625], ["O", 0.5263, 0.0371, 0.9616], ["O", 0.6466, 0.817, 0.7871], ["Ge", 0.0742, 0.2253, 0.7182], ["O", 0.6459, 0.5819, 0.7801], ["Mg", 0.3088, 0.0015, 0.6641], ["O", 0.7927, 0.8578, 0.901], ["O", 0.9765, 0.9834, 0.6389], ["O", 0.8267, 0.9917, 0.687], ["Ge", 0.1619, 0.337, 0.7808], ["O", 0.9726, 0.3029, 0.9125], ["O", 0.2932, 0.7199, 0.8636], ["O", 0.6237, 0.0746, 0.7955], ["O", 0.1382, 0.1449, 0.6929], ["O", 0.4949, 0.0664, 0.6422], ["O", 0.9946, 0.7833, 0.9124], ["Ge", 0.3703, 0.0854, 0.7384], ["O", 0.2506, 0.025, 0.916], ["O", 0.1769, 0.3535, 0.9589], ["Ge", 0.4354, 0.5741, 0.6617], ["Mg", 0.6699, 0.4262, 0.7669], ["O", 0.7412, 0.7831, 0.7362], ["Ge", 0.6323, 0.2189, 0.6602], ["Ge", 0.9112, 0.6417, 0.7147], ["O", 0.851, 0.7412, 0.8584], ["Ge", 0.0791, 0.9498, 0.9307], ["O", 0.1154, 0.1961, 0.8054], ["Ge", 0.6708, 0.5034, 0.9423], ["Ge", 0.2282, 0.2509, 0.6632], ["Ge", 0.5725, 0.7506, 0.7214], ["Ge", 0.3407, 0.7019, 0.9265], ["O", 0.6637, 0.8423, 0.8431], ["O", 0.0787, 0.3272, 0.8493], ["O", 0.3225, 0.8456, 0.9162], ["O", 0.9931, 0.0017, 0.9555], ["O", 0.5991, 0.5577, 0.9127], ["Ge", 0.6832, 0.0982, 0.8833], ["O", 0.1965, 0.3052, 0.7461], ["O", 0.981, 0.003, 0.8435], ["Mg", 0.335, 0.3174, 0.9449], ["O", 0.9564, 0.5609, 0.8753], ["Mg", 0.9831, 0.3325, 0.6588], ["Mg", 0.9288, 0.1111, 0.911], ["Mg", 0.2106, 0.0715, 0.8154], ["Ge", 0.3362, 0.8922, 0.8788], ["Ge", 0.6515, 0.9426, 0.8117], ["O", 0.337, 0.4129, 0.6798], ["O", 0.7128, 0.0265, 0.9195], ["O", 0.2646, 0.1976, 0.851], ["Ge", 0.5015, 0.4535, 0.884], ["O", 0.0293, 0.5143, 0.9597], ["O", 0.934, 0.8369, 0.7843], ["Ge", 0.016, 0.6534, 0.6541], ["O", 0.0828, 0.5707, 0.822], ["O", 0.6041, 0.9214, 0.7194], ["O", 0.419, 0.129, 0.811], ["O", 0.2987, 0.1626, 0.6433], ["O", 0.8102, 0.6415, 0.9628], ["Mg", 0.2736, 0.3731, 0.8384], ["Ge", 0.09, 0.8443, 0.7677], ["O", 0.1601, 0.8182, 0.6424], ["O", 0.8098, 0.4036, 0.7902], ["Ge", 0.7652, 0.0792, 0.7144]]}, "structure_after_r2scan": {"lattice_angstrom": [[9.567, 5.524, 0.0], [-9.567, 5.524, 0.0], [0.0, 0.0, 46.707]], "sites_fractional": [["Ga", 0.0013, 0.5006, 0.5992], ["Ga", 0.1673, 0.8324, 0.6013], ["Ga", 0.9983, 0.9981, 0.6003], ["Ga", 0.1645, 0.3303, 0.6002], ["Ga", 0.3356, 0.6637, 0.6031], ["Ga", 0.3303, 0.1691, 0.6028], ["Ga", 0.5063, 0.5039, 0.6007], ["Ga", 0.6662, 0.8349, 0.5989], ["Ga", 0.5016, 0.0074, 0.6029], ["Ga", 0.6754, 0.334, 0.5985], ["Ga", 0.8376, 0.666, 0.6], ["Ga", 0.8331, 0.1658, 0.5987], ["N", 0.1721, 0.6686, 0.5875], ["N", 0.3321, 0.0025, 0.5889], ["N", 0.1663, 0.1653, 0.5869], ["N", 0.3352, 0.4977, 0.5877], ["N", 0.4959, 0.8358, 0.5883], ["N", 0.5021, 0.3325, 0.5888], ["N", 0.6716, 0.6688, 0.5867], ["N", 0.8346, 0.0003, 0.5852], ["N", 0.6654, 0.162, 0.5856], ["N", 0.8374, 0.502, 0.5849], ["N", 0.0031, 0.8335, 0.587], ["N", 0.001, 0.3344, 0.5865], ["Ga", 0.1683, 0.6675, 0.5456], ["Ga", 0.3333, 0.0005, 0.5461], ["Ga", 0.1666, 0.1663, 0.5453], ["Ga", 0.3335, 0.5001, 0.5456], ["Ga", 0.4987, 0.834, 0.546], ["Ga", 0.4997, 0.3329, 0.5458], ["Ga", 0.6678, 0.6671, 0.545], ["Ga", 0.8338, 0.0, 0.5445], ["Ga", 0.666, 0.1649, 0.5446], ["Ga", 0.8342, 0.5006, 0.5442], ["Ga", 0.0004, 0.8334, 0.5453], ["Ga", 0.0002, 0.3335, 0.5449], ["N", 0.0, 0.5, 0.5314], ["N", 0.1667, 0.8333, 0.5314], ["N", 0.0, 0.0, 0.5314], ["N", 0.1667, 0.3333, 0.5314], ["N", 0.3333, 0.6667, 0.5314], ["N", 0.3333, 0.1667, 0.5314], ["N", 0.5, 0.5, 0.5314], ["N", 0.6667, 0.8333, 0.5314], ["N", 0.5, 0.0, 0.5314], ["N", 0.6667, 0.3333, 0.5314], ["N", 0.8333, 0.6667, 0.5314], ["N", 0.8333, 0.1667, 0.5314], ["Ga", 0.0, 0.5, 0.4895], ["Ga", 0.1667, 0.8333, 0.4895], ["Ga", 0.0, 0.0, 0.4895], ["Ga", 0.1667, 0.3333, 0.4895], ["Ga", 0.3333, 0.6667, 0.4895], ["Ga", 0.3333, 0.1667, 0.4895], ["Ga", 0.5, 0.5, 0.4895], ["Ga", 0.6667, 0.8333, 0.4895], ["Ga", 0.5, 0.0, 0.4895], ["Ga", 0.6667, 0.3333, 0.4895], ["Ga", 0.8333, 0.6667, 0.4895], ["Ga", 0.8333, 0.1667, 0.4895], ["N", 0.1667, 0.6667, 0.4758], ["N", 0.3333, 1.0, 0.4758], ["N", 0.1667, 0.1667, 0.4758], ["N", 0.3333, 0.5, 0.4758], ["N", 0.5, 0.8333, 0.4758], ["N", 0.5, 0.3333, 0.4758], ["N", 0.6667, 0.6667, 0.4758], ["N", 0.8333, 1.0, 0.4758], ["N", 0.6667, 0.1667, 0.4758], ["N", 0.8333, 0.5, 0.4758], ["N", 0.0, 0.8333, 0.4758], ["N", 1.0, 0.3333, 0.4758], ["Ga", 0.1667, 0.6667, 0.4339], ["Ga", 0.3333, 1.0, 0.4339], ["Ga", 0.1667, 0.1667, 0.4339], ["Ga", 0.3333, 0.5, 0.4339], ["Ga", 0.5, 0.8333, 0.4339], ["Ga", 0.5, 0.3333, 0.4339], ["Ga", 0.6667, 0.6667, 0.4339], ["Ga", 0.8333, 1.0, 0.4339], ["Ga", 0.6667, 0.1667, 0.4339], ["Ga", 0.8333, 0.5, 0.4339], ["Ga", 0.0, 0.8333, 0.4339], ["Ga", 1.0, 0.3333, 0.4339], ["N", 0.0, 0.5, 0.4202], ["N", 0.1667, 0.8333, 0.4202], ["N", 0.0, 0.0, 0.4202], ["N", 0.1667, 0.3333, 0.4202], ["N", 0.3333, 0.6667, 0.4202], ["N", 0.3333, 0.1667, 0.4202], ["N", 0.5, 0.5, 0.4202], ["N", 0.6667, 0.8333, 0.4202], ["N", 0.5, 0.0, 0.4202], ["N", 0.6667, 0.3333, 0.4202], ["N", 0.8333, 0.6667, 0.4202], ["N", 0.8333, 0.1667, 0.4202], ["Ga", 0.0, 0.5, 0.3783], ["Ga", 0.1667, 0.8333, 0.3783], ["Ga", 0.0, 0.0, 0.3783], ["Ga", 0.1667, 0.3333, 0.3783], ["Ga", 0.3333, 0.6667, 0.3783], ["Ga", 0.3333, 0.1667, 0.3783], ["Ga", 0.5, 0.5, 0.3783], ["Ga", 0.6667, 0.8333, 0.3783], ["Ga", 0.5, 0.0, 0.3783], ["Ga", 0.6667, 0.3333, 0.3783], ["Ga", 0.8333, 0.6667, 0.3783], ["Ga", 0.8333, 0.1667, 0.3783], ["N", 0.1667, 0.6667, 0.3646], ["N", 0.3333, 1.0, 0.3646], ["N", 0.1667, 0.1667, 0.3646], ["N", 0.3333, 0.5, 0.3646], ["N", 0.5, 0.8333, 0.3646], ["N", 0.5, 0.3333, 0.3646], ["N", 0.6667, 0.6667, 0.3646], ["N", 0.8333, 1.0, 0.3646], ["N", 0.6667, 0.1667, 0.3646], ["N", 0.8333, 0.5, 0.3646], ["N", 0.0, 0.8333, 0.3646], ["N", 1.0, 0.3333, 0.3646], ["H", 0.3333, 1.0, 0.3428], ["H", 0.1667, 0.1667, 0.3428], ["H", 0.3333, 0.5, 0.3428], ["H", 0.5, 0.8333, 0.3428], ["H", 0.6667, 0.6667, 0.3428], ["H", 0.6667, 0.1667, 0.3428], ["H", 0.8333, 0.5, 0.3428], ["H", 0.0, 0.8333, 0.3428], ["H", 1.0, 0.3333, 0.3428], ["Ga", 0.0004, 0.4988, 0.0001], ["Ga", 0.1583, 0.8327, 0.9989], ["Ga", 0.9988, 0.9996, 0.9963], ["Ga", 0.1656, 0.3343, 0.9999], ["Ga", 0.3339, 0.6705, 0.0007], ["Ga", 0.3332, 0.166, 0.0011], ["Ga", 0.5021, 0.4981, 0.0007], ["Ga", 0.6656, 0.8322, 0.9986], ["Ga", 0.5032, 0.0023, 0.0015], ["Ga", 0.6631, 0.3323, 0.0021], ["Ga", 0.8274, 0.6648, 0.0014], ["Ga", 0.8314, 0.169, 0.0012], ["N", 0.1646, 0.6685, 0.0133], ["N", 0.3306, 0.9949, 0.0134], ["N", 0.1622, 0.1659, 0.0129], ["N", 0.3341, 0.5015, 0.0128], ["N", 0.503, 0.8355, 0.0138], ["N", 0.4983, 0.332, 0.0157], ["N", 0.6632, 0.6671, 0.0143], ["N", 0.8334, 0.0005, 0.0119], ["N", 0.6661, 0.1679, 0.0155], ["N", 0.8344, 0.4992, 0.014], ["N", 0.9944, 0.8343, 0.0133], ["N", 0.0013, 0.3345, 0.0139], ["Ga", 0.1663, 0.6675, 0.0552], ["Ga", 0.3328, 0.9989, 0.0553], ["Ga", 0.1652, 0.1661, 0.0549], ["Ga", 0.3336, 0.5001, 0.0552], ["Ga", 0.5012, 0.8339, 0.0555], ["Ga", 0.4997, 0.3331, 0.0564], ["Ga", 0.666, 0.667, 0.0557], ["Ga", 0.8339, 0.9996, 0.0545], ["Ga", 0.6665, 0.1669, 0.0564], ["Ga", 0.8339, 0.5, 0.0557], ["Ga", 0.9996, 0.8343, 0.0551], ["Ga", 0.0005, 0.3338, 0.0557], ["N", 0.0, 0.5, 0.0693], ["N", 0.1667, 0.8333, 0.0693], ["N", 0.0, 0.0, 0.0693], ["N", 0.1667, 0.3333, 0.0693], ["N", 0.3333, 0.6667, 0.0693], ["N", 0.3333, 0.1667, 0.0693], ["N", 0.5, 0.5, 0.0693], ["N", 0.6667, 0.8333, 0.0693], ["N", 0.5, 0.0, 0.0693], ["N", 0.6667, 0.3333, 0.0693], ["N", 0.8333, 0.6667, 0.0693], ["N", 0.8333, 0.1667, 0.0693], ["Ga", 0.0, 0.5, 0.1112], ["Ga", 0.1667, 0.8333, 0.1112], ["Ga", 0.0, 0.0, 0.1112], ["Ga", 0.1667, 0.3333, 0.1112], ["Ga", 0.3333, 0.6667, 0.1112], ["Ga", 0.3333, 0.1667, 0.1112], ["Ga", 0.5, 0.5, 0.1112], ["Ga", 0.6667, 0.8333, 0.1112], ["Ga", 0.5, 0.0, 0.1112], ["Ga", 0.6667, 0.3333, 0.1112], ["Ga", 0.8333, 0.6667, 0.1112], ["Ga", 0.8333, 0.1667, 0.1112], ["N", 0.1667, 0.6667, 0.1249], ["N", 0.3333, 1.0, 0.1249], ["N", 0.1667, 0.1667, 0.1249], ["N", 0.3333, 0.5, 0.1249], ["N", 0.5, 0.8333, 0.1249], ["N", 0.5, 0.3333, 0.1249], ["N", 0.6667, 0.6667, 0.1249], ["N", 0.8333, 1.0, 0.1249], ["N", 0.6667, 0.1667, 0.1249], ["N", 0.8333, 0.5, 0.1249], ["N", 0.0, 0.8333, 0.1249], ["N", 1.0, 0.3333, 0.1249], ["Ga", 0.1667, 0.6667, 0.1668], ["Ga", 0.3333, 1.0, 0.1668], ["Ga", 0.1667, 0.1667, 0.1668], ["Ga", 0.3333, 0.5, 0.1668], ["Ga", 0.5, 0.8333, 0.1668], ["Ga", 0.5, 0.3333, 0.1668], ["Ga", 0.6667, 0.6667, 0.1668], ["Ga", 0.8333, 1.0, 0.1668], ["Ga", 0.6667, 0.1667, 0.1668], ["Ga", 0.8333, 0.5, 0.1668], ["Ga", 0.0, 0.8333, 0.1668], ["Ga", 1.0, 0.3333, 0.1668], ["N", 0.0, 0.5, 0.1805], ["N", 0.1667, 0.8333, 0.1805], ["N", 0.0, 0.0, 0.1805], ["N", 0.1667, 0.3333, 0.1805], ["N", 0.3333, 0.6667, 0.1805], ["N", 0.3333, 0.1667, 0.1805], ["N", 0.5, 0.5, 0.1805], ["N", 0.6667, 0.8333, 0.1805], ["N", 0.5, 0.0, 0.1805], ["N", 0.6667, 0.3333, 0.1805], ["N", 0.8333, 0.6667, 0.1805], ["N", 0.8333, 0.1667, 0.1805], ["Ga", 0.0, 0.5, 0.2224], ["Ga", 0.1667, 0.8333, 0.2224], ["Ga", 0.0, 0.0, 0.2224], ["Ga", 0.1667, 0.3333, 0.2224], ["Ga", 0.3333, 0.6667, 0.2224], ["Ga", 0.3333, 0.1667, 0.2224], ["Ga", 0.5, 0.5, 0.2224], ["Ga", 0.6667, 0.8333, 0.2224], ["Ga", 0.5, 0.0, 0.2224], ["Ga", 0.6667, 0.3333, 0.2224], ["Ga", 0.8333, 0.6667, 0.2224], ["Ga", 0.8333, 0.1667, 0.2224], ["N", 0.1667, 0.6667, 0.2361], ["N", 0.3333, 1.0, 0.2361], ["N", 0.1667, 0.1667, 0.2361], ["N", 0.3333, 0.5, 0.2361], ["N", 0.5, 0.8333, 0.2361], ["N", 0.5, 0.3333, 0.2361], ["N", 0.6667, 0.6667, 0.2361], ["N", 0.8333, 1.0, 0.2361], ["N", 0.6667, 0.1667, 0.2361], ["N", 0.8333, 0.5, 0.2361], ["N", 0.0, 0.8333, 0.2361], ["N", 1.0, 0.3333, 0.2361], ["H", 0.3333, 1.0, 0.258], ["H", 0.1667, 0.1667, 0.258], ["H", 0.3333, 0.5, 0.258], ["H", 0.5, 0.8333, 0.258], ["H", 0.6667, 0.6667, 0.258], ["H", 0.6667, 0.1667, 0.258], ["H", 0.8333, 0.5, 0.258], ["H", 0.0, 0.8333, 0.258], ["H", 1.0, 0.3333, 0.258], ["Mg", 0.6651, 0.2901, 0.7178], ["Mg", 0.5219, 0.2083, 0.8456], ["Ge", 0.4339, 0.0013, 0.7925], ["O", 0.3802, 0.0693, 0.8727], ["O", 0.3522, 0.0513, 0.7025], ["O", 0.9174, 0.0807, 0.7333], ["O", 0.7795, 0.4892, 0.7318], ["O", 0.7907, 0.4873, 0.9204], ["O", 0.3869, 0.9564, 0.7572], ["O", 0.0714, 0.0646, 0.9005], ["O", 0.8262, 0.2032, 0.9629], ["O", 0.5366, 0.5335, 0.6398], ["O", 0.6041, 0.3406, 0.6802], ["Ge", 0.9811, 0.7285, 0.8755], ["Ge", 0.983, 0.5161, 0.7896], ["Ge", 0.0756, 0.409, 0.9381], ["Mg", 0.7563, 0.3941, 0.8837], ["O", 0.4192, 0.5234, 0.8623], ["O", 0.015, 0.3179, 0.6981], ["O", 0.52, 0.9391, 0.8735], ["Mg", 0.9618, 0.6338, 0.9404], ["O", 0.4258, 0.6451, 0.7431], ["Mg", 0.8019, 0.2236, 0.7795], ["O", 0.664, 0.8052, 0.9598], ["Ge", 0.6592, 0.8437, 0.9247], ["O", 0.5095, 0.4639, 0.9621], ["O", 0.3554, 0.301, 0.9031], ["O", 0.827, 0.096, 0.8114], ["Ge", 0.7496, 0.757, 0.7729], ["O", 0.302, 0.461, 0.7995], ["O", 0.4917, 0.7303, 0.9093], ["O", 0.3232, 0.1542, 0.963], ["O", 0.7022, 0.2229, 0.8578], ["O", 0.7132, 0.1767, 0.6865], ["Ge", 0.6751, 0.1842, 0.9466], ["Ge", 0.8252, 0.9933, 0.6504], ["Mg", 0.6844, 0.5439, 0.667], ["O", 0.5525, 0.6832, 0.6877], ["O", 0.2001, 0.5414, 0.914], ["O", 0.4314, 0.8601, 0.8138], ["O", 0.0145, 0.3725, 0.7789], ["Ge", 0.2534, 0.1293, 0.8856], ["O", 0.3486, 0.712, 0.9628], ["O", 0.6523, 0.3237, 0.9623], ["O", 0.6509, 0.2043, 0.9103], ["O", 0.8467, 0.1559, 0.6381], ["Ge", 0.9684, 0.1568, 0.8358], ["O", 0.135, 0.842, 0.9592], ["O", 0.7389, 0.331, 0.6343], ["O", 0.7555, 0.199, 0.7393], ["O", 0.0122, 0.6158, 0.6904], ["Ge", 0.8198, 0.8867, 0.8626], ["Mg", 0.4635, 0.6057, 0.78], ["O", 0.0424, 0.6584, 0.7661], ["O", 0.192, 0.0295, 0.7559], ["O", 0.0015, 0.8076, 0.7311], ["O", 0.1382, 0.3077, 0.6396], ["O", 0.5873, 0.3879, 0.865], ["O", 0.0266, 0.5153, 0.6388], ["O", 0.67, 0.8573, 0.6373], ["O", 0.1522, 0.8469, 0.8625], ["O", 0.1748, 0.8832, 0.8012], ["Mg", 0.2174, 0.7644, 0.8254], ["O", 0.8567, 0.6369, 0.6388], ["O", 0.3453, 0.6436, 0.6422], ["O", 0.8326, 0.0778, 0.8706], ["O", 0.8198, 0.6998, 0.6909], ["O", 0.508, 0.2478, 0.7466], ["Mg", 0.4728, 0.7286, 0.8647], ["Mg", 0.3387, 0.9916, 0.9471], ["Mg", 0.8962, 0.8948, 0.7112], ["Mg", 0.09, 0.5103, 0.8612], ["O", 0.5234, 0.035, 0.9616], ["O", 0.6367, 0.8162, 0.7874], ["Ge", 0.0693, 0.2263, 0.7184], ["O", 0.6328, 0.58, 0.7795], ["Mg", 0.3045, 0.0015, 0.6641], ["O", 0.7862, 0.8526, 0.9007], ["O", 0.9723, 0.9847, 0.6392], ["O", 0.8188, 0.9919, 0.6871], ["Ge", 0.1534, 0.3362, 0.7811], ["O", 0.9694, 0.2975, 0.9126], ["O", 0.2869, 0.717, 0.8629], ["O", 0.6193, 0.0736, 0.7936], ["O", 0.1351, 0.1482, 0.693], ["O", 0.4902, 0.0659, 0.6419], ["O", 0.9902, 0.7793, 0.9124], ["Ge", 0.3579, 0.0826, 0.7385], ["O", 0.2478, 0.0235, 0.9161], ["O", 0.1747, 0.3513, 0.959], ["Ge", 0.4313, 0.5776, 0.6621], ["Mg", 0.6591, 0.4248, 0.767], ["O", 0.7283, 0.7838, 0.7362], ["Ge", 0.6262, 0.2181, 0.6603], ["Ge", 0.9006, 0.6405, 0.7149], ["O", 0.8471, 0.7395, 0.8581], ["Ge", 0.0758, 0.946, 0.9306], ["O", 0.1064, 0.1946, 0.8053], ["Ge", 0.6678, 0.5, 0.942], ["Ge", 0.2273, 0.2539, 0.6636], ["Ge", 0.56, 0.7554, 0.7221], ["Ge", 0.3358, 0.6997, 0.9267], ["O", 0.6581, 0.8401, 0.843], ["O", 0.0727, 0.3268, 0.8493], ["O", 0.317, 0.8422, 0.9159], ["O", 0.9911, 0.998, 0.9557], ["O", 0.5936, 0.5536, 0.9127], ["Ge", 0.6781, 0.0947, 0.8832], ["O", 0.191, 0.3071, 0.7464], ["O", 0.9747, 0.0016, 0.8431], ["Mg", 0.3319, 0.314, 0.9447], ["O", 0.9527, 0.5591, 0.8752], ["Mg", 0.983, 0.3361, 0.659], ["Mg", 0.9234, 0.1056, 0.911], ["Mg", 0.1984, 0.0669, 0.8158], ["Ge", 0.3314, 0.889, 0.8786], ["Ge", 0.6441, 0.9428, 0.8119], ["O", 0.3373, 0.4155, 0.6801], ["O", 0.7073, 0.0216, 0.9196], ["O", 0.2573, 0.1945, 0.8509], ["Ge", 0.496, 0.4499, 0.884], ["O", 0.0242, 0.509, 0.9598], ["O", 0.9214, 0.8355, 0.7839], ["Ge", 0.0121, 0.6548, 0.6543], ["O", 0.0767, 0.5722, 0.8213], ["O", 0.5969, 0.9276, 0.7199], ["O", 0.411, 0.1264, 0.8108], ["O", 0.2963, 0.1644, 0.6434], ["O", 0.8076, 0.6367, 0.9627], ["Mg", 0.2672, 0.3706, 0.8386], ["Ge", 0.0782, 0.8433, 0.7678], ["O", 0.157, 0.8192, 0.6425], ["O", 0.8018, 0.4043, 0.7899], ["Ge", 0.7599, 0.0821, 0.7145]]}, "definitions": "The barrier for holes is the channel's valence edge less the insulator's, and that for electrons is the insulator's conduction edge less the channel's. By our own rule, the glass's valence edge passes over one filled level for every 20 anions, which in oxides usually puts it 0.2 to 0.7 eV under the highest, and with nitrogen can put it further. Its conduction edge passes over up to as many empty levels that are spread over fewer than ten atoms.", "notes_on_the_results": {"known_limit": "Against 12 measured cases on GaN and SiC, ten of this method's conduction edges were within about 0.8 eV, as often high as low. MgO's was about 3 eV too low, and that of an oxide of Al and Ti 1.5 eV too high. So a change in the barrier for electrons between insulators was no better than predicting none. "}, "run_times": ["r²SCAN and HSE06 on the channel's crystal (4 atoms): 11 s on 16 vCPUs (Intel Xeon).", "melt, quench and vibrations of the glass with PET-MAD, 6 runs (117 atoms): 1,031 to 1,097 s each on 4 vCPUs (Intel Xeon).", "r²SCAN relaxation of the glass in the DFT code, 6 runs (117 atoms): 153 to 381 s each on 16 vCPUs (AMD EPYC, Intel Xeon).", "levels of the glass in the DFT code, once with HSE06 and twice with dielectric-dependent PBE0, 6 runs (117 atoms): 289 to 491 s each on 16 vCPUs (AMD EPYC).", "melt and quench of the insulator on the channel with PET-MAD, 10 runs (302 atoms): 1,210 to 2,811 s each on 16 vCPUs (AMD EPYC).", "r²SCAN relaxation of the stack in the DFT code, 10 runs (392 atoms): 308 to 694 s each on 16 vCPUs (AMD EPYC, Intel Xeon)."]}